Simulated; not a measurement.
{"formula": "SrB6", "space_group": "Pm-3m", "property": "Seebeck coefficient against doping and temperature", "of": {"carriers": "electrons"}, "method": {"name": "Boltzmann equation at a constant relaxation time, on r²SCAN's bands with spin–orbit coupling", "program": "The DFT code and BoltzTraP2 26.3.1", "known_error": "In our tests on six undoped semimetals at 300 K, it had the wrong sign in four, and missed the measured coefficients by 9 to 177 μV/K. In later tests with the DFT code on ScAs and WSi₂, whose bands overlap by over 1 eV, it had the right signs, and missed their small coefficients by up to 7 μV/K. In our tests on 18 doped crystals with gaps under 1 eV in r²SCAN, it missed 76 measured coefficients by 24 μV/K in the median, and nine in ten by under 100."}, "notes": ["BoltzTraP2 interpolated the bands from 110 k-points that symmetry leaves distinct, and misses further points near the edges by about 1 meV.", "Each mass is that of one parabolic band with as many electrons and the same conductivity or Seebeck coefficient. Those are of the electrons alone, and count the undoped crystal's own among them.", "While one sign of carrier conducts, the coefficient depends on how the relaxation time changes with energy, and not on its length. The second set of values has scattering in proportion to the density of states, which in doped crystals missed measurements by more, nearly always falling short, and sometimes had the wrong sign.", "Doping only moves the Fermi level in the static crystal's bands, which is crude at 10²¹ per cm³. Phonon drag and polarons are left out, and whether the crystal can be so doped or so heated isn't calculated."], "caution": "Some of these results are doubtful; see the notes after them.", "values": {"net_doping_per_cm3": [1e+18, 1e+19, 1e+20, 1e+21], "seebeck_coefficient_microvolt_per_K": {"300 K": [3, -73, -77, null], "600 K": [8, -16, -111, null], "900 K": [4, -7, -91, null]}, "seebeck_coefficient_with_scattering_by_density_of_states_microvolt_per_K": {"300 K": [-64, -93, -51, null], "600 K": [-67, -76, -85, null], "900 K": [-75, -78, -92, null]}, "conductivity_over_relaxation_time_1e18_per_ohm_m_s": {"300 K": [1.9, 2.1, 10, null], "600 K": [6.0, 6.1, 11, null], "900 K": [12, 12, 15, null]}, "undoped_seebeck_coefficient_microvolt_per_K": {"300 K": 13, "600 K": 10, "900 K": 6}, "undoped_seebeck_coefficient_with_scattering_by_density_of_states_microvolt_per_K": {"300 K": -60, "600 K": -66, "900 K": -74}, "undoped_conductivity_over_relaxation_time_1e18_per_ohm_m_s": {"300 K": 1.8, "600 K": 6.0, "900 K": 12}, "undoped_carriers_of_each_sign_per_cm3": {"300 K": 9.1e+18, "600 K": 3.1e+19, "900 K": 6.4e+19}, "fermi_level_above_the_conduction_band_bottom_eV": {"300 K": [0.0, 0.02, 0.13, null], "600 K": [0.02, 0.03, 0.12, null], "900 K": [0.04, 0.04, 0.11, null]}, "conductivity_mass_in_electron_masses": {"300 K": [0.26, 0.26, 0.27, null], "600 K": [0.27, 0.27, 0.28, null], "900 K": [0.28, 0.28, 0.28, null]}, "seebeck_mass_in_electron_masses": {"300 K": [0.57, 0.57, 0.58, null], "600 K": [0.58, 0.58, 0.58, null], "900 K": [0.58, 0.58, 0.59, null]}, "highest_power_factor_over_relaxation_time_1e10_W_per_m_K2_s": {"300 K": 6.4, "600 K": 17, "900 K": 31}, "doping_at_that_power_factor_per_cm3": {"300 K": 7e+19, "600 K": 2e+20, "900 K": 4e+20}, "seebeck_coefficient_at_that_power_factor_microvolt_per_K": {"300 K": -96, "600 K": -91, "900 K": -88}, "with_a_coefficient_of_at_least_100_microvolt_per_K": {"highest_power_factor_over_relaxation_time_1e10_W_per_m_K2_s": {"300 K": 6.3, "600 K": 17, "900 K": 30}, "doping_at_that_power_factor_per_cm3": {"300 K": 6e+19, "600 K": 2e+20, "900 K": 3e+20}, "seebeck_coefficient_at_that_power_factor_microvolt_per_K": {"300 K": -101, "600 K": -101, "900 K": -101}}, "gap_of_these_bands_eV": 0.02}, "structure": {"cell": {"a": 4.189}, "sites": [["Sr", "1a", 0, 0, 0], ["B", "6f", 0.2035, 0.5, 0.5]], "relaxed_in": "r²SCAN", "starting_structure": "a measured one from the Crystallography Open Database"}, "ground_state": {"method": "r²SCAN", "program": "dft", "energy_above_hull_meV_per_atom": 0, "magnetic_order": "none"}, "notes_on_the_results": {"notes": ["The undoped crystal's own electrons and holes change the coefficient by 10 μV/K or more up to 10¹⁹ per cm³ at 300 K, up to 10²⁰ at 600 K and up to 10²⁰ at 900 K, and the second set's often at heavier doping and lower temperature too. Those values, of which some even have their sign reversed, hang on the gap, and on giving electrons and holes the same relaxation time. r²SCAN usually makes a gap too narrow. HSE06 gives these bands a gap of 0.41 eV.", "The bands have a gap of 0.02 eV, against a gap or overlap of under 0.05 eV without spin–orbit coupling. A narrow gap or an overlap can change much with the method, and these results with it.", "Within 0.3 eV of their bottom, the conduction bands have minima at X (3 valleys). Valleys with a barrier of under 15 meV between them count as one.", "If the real crystal has a gap, even HSE06 may leave it too narrow or closed, since the structure was relaxed without one, which can move the bonds that set it.", "The undoped values hang on the gap, and the coefficient above all on the assumption that electrons and holes have the same relaxation time. At 300, 600 and 900 K the two sets disagree even in its sign, so the bands alone don't settle it.", "A null Seebeck coefficient at one doping is where the Fermi level would lie over 0.5 eV beyond the gap, which wasn't calculated.", "The highest power factor is sought among the dopings of 10¹⁷ to 10²¹ per cm³ that give the coefficient the carriers' own sign, and leave the Fermi level within 0.5 eV of the gap. At 300, 600 and 900 K its coefficient is under 100 μV/K in size, so the carriers' own conduction of heat would leave a poor thermoelectric.", "The remaining notes are on the crystal's structure and ground state.", "The ground state's bands, in r²SCAN, touch or overlap only slightly, and that functional can close a real gap."]}, "run_times": {"this_property": ["r²SCAN+SOC single point with band energies, 4 runs (7 atoms, 256 k-points): from 7 s (bands at 17 k-points) to 11 s (bands at 54 k-points) on 4 vCPUs (AMD EPYC), summing to 36 s.", "BoltzTraP2, band interpolation and Boltzmann transport (7 atoms, 4 bands, 110 irreducible k-points): 9 s on 4 vCPUs (AMD EPYC).", "BoltzTraP2, band interpolation and search for valleys (7 atoms, 4 bands, 110 irreducible k-points): 9 s on 4 vCPUs (AMD EPYC).", "Together these used 3.6 vCPU-minutes."]}}